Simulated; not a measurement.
{"film": "amorphous InGaZnO₄ of low density (4.75 g/cm³)", "defect": "one H in an oxygen vacancy", "method": "Plane-wave PAW DFT in VASP 6.6.1, with the potentials In_d, Ga_d_GW, Zn, O and H, at 450 eV, in a periodic amorphous cell of about 72 metal atoms, made self-consistent at the one k-point (¼, ¼, ¼). Each run begins with a rough one in PBEsol, which in a charged cell gives a BRMIX warning, as it starts from neutral atoms. Every run is a single point at a structure that r²SCAN relaxed in our DFT code, in a cell that a learned potential had quenched. A defect's structure is a minimum from a search about one site. It needn't be the lowest there, nor its charge the stable one. The cell has one defect for about 100 O, and a uniform background cancels any charge. Its O are matched to the perfect film's by the least movement, which also names any vacant site, and a distance from the defect is from the nearest of that site and its H. r²SCAN and LAK are meta-GGAs, and HSE06 is a screened hybrid. A shift is a core electron's binding energy, as XPS sees it, less its element's mean in the perfect cell. An initial-state shift has no hole, and is that of the depth of r²SCAN's 1s level, for the metals too. A shift with the hole comes from the cost in total energy of taking an electron from one atom's O 1s, In 3d, Ga 2p or Zn 2p shell and out of the cell, while the valence electrons relax, without spin, and the atoms and the other core electrons are held. That cost less the 1s level's depth is set against its mean over eight O, or two atoms of that metal, drawn at random from the perfect cell, and the difference is added to the initial-state shift. A defect's cell is aligned with the perfect one on the levels of the half of the atoms that lie furthest from the defect. The atoms described are any hydroxyl's O, the nearest metal to any H on metal and, where electrons are trapped, the nearby metal or pair of metals whose spheres gain most s electrons in r²SCAN. Beside an H, those must also match the metals that hold the electrons in our DFT code. If that leaves no O or no metal, the most changed one is added, which is that within 4 Å whose 1s level the defect moves most, up or down. In, Ga and Zn count as bonded to O within 2.65, 2.35 and 2.5 Å, and to H within 2.45, 2.2 and 2.25, and H to O within 1.3.", "film's_making": "The film is modelled by 8 cubic, periodic and stoichiometric cells of 168 atoms, with no surface and no hydrogen of their own. A learned potential cooled each from a melt, at 10 K/ps from 1,900 to 700 K, in a swollen box that it then released, which left it less dense, with wider voids. r²SCAN relaxed the cells to zero pressure, though a cube keeps a shear stress of about 1 GPa, and aged them: it put a vacancy (neutral, and +2) or a proton at each O, or a hydride beside each metal atom, relaxed, undid that and relaxed again, and kept any form that was over 0.04 eV lower with no O–O or metal–metal bond. A wider search can still find lower ones. A sputtered or ALD film isn't made so, and its structure may differ.", "known_errors": "An initial-state shift can have the wrong sign beside a defect: in our first 450 or so defects, r²SCAN's hole added 0.4 to 1.0 eV at a hydroxyl, and took 0.3 to 1.0 eV from a metal with trapped electrons, 0.2 ± 0.1 from a hydride's metal and 0.1 ± 0.2 from an O beside a vacancy. Beside a charged defect that was alone, with no free carriers, the shifts would be roughly 0.2 eV higher for each positive charge and lower for each negative one, which can be 100% of them, and that isn't added. The few drawn atoms leave the zero of the shifts with a hole unsure by about 0.04 eV, or 8% of a shift of 0.5 eV. In five defects' cells, a cutoff of 600 eV or four k-points moved r²SCAN's shifts by at most 0.01 eV, or 2% of their mean size. Between gases, such shifts were within about 5% of those of PySCF with all electrons, though each metal had only two or three gases. No larger cell was tried, and no second code has repeated a film.", "lab_check": "Against hydroxyls' measured O 1s shifts in eight crystalline hydroxides and oxyhydroxides, r²SCAN's were 14% (0.16 eV) off on average, mostly too small, which passes our bar of 25%. LAK's and HSE06's were 12% off. In amorphous InGaZnO₄, ZnGa₂O₄ and ZnAl₂O₄, seven separations of O 1s from a metal's line, less the same in that metal's own oxide, were 92% (0.23 eV) off in r²SCAN, which misses that bar, though the sources themselves scatter by 0.1 to 0.3 eV. The shifts of metal–metal bonds in GaSe and InSe had the right sign and were 33% too small, but are too few for a test. No shift at a vacancy or a hydride was checked.", "series": "XPS shifts: single H atoms in oxygen vacancies in amorphous InGaZnO₄ of low density (4.75 g/cm³)", "cell": {"name": "cell 1, site 143", "atoms_with_no_defect": "In24 Ga24 Zn24 O96", "side_Å": 13.92, "film's_density_g/cm³": 4.75}, "charge": "−1", "hydrogen_is": "H on metal", "metals_about_the_vacant_site_in_the_perfect_film": "In3", "atoms_within_4_Å_of_the_defect_or_described_below,_by_their_numbers_in_this_cell,_xyz_in_Å": "the vacant site: -0.18 0.01 0.31; H 167: 0.00 0.00 0.00; In 14: -0.50 0.86 -1.48; O 161: -2.00 -0.40 1.84; In 19: -1.95 -1.92 0.47; O 98: -2.01 -1.05 -1.50; O 132: 0.97 2.46 -0.84; In 22: -0.36 -0.01 3.22; Zn 62: 2.48 1.60 -0.11; O 137: 0.25 -0.54 -2.92; O 124: 0.22 2.54 2.35; In 7: -0.63 -2.37 -2.46; O 72: -0.85 -3.36 -0.60; O 121: -1.72 2.52 -1.88; O 101: 2.95 -1.78 -1.05; In 3: -0.72 3.57 0.76; O 82: -2.65 2.81 0.77; O 123: 2.96 1.55 1.73; In 13: 2.23 -1.22 -2.99", "about_this_form": ["Its H is bonded as at charge +1, and metals nearby trap the two further electrons. Except in Ga-rich films with no In, such forms nearly always lie over their site's form at +1 in HSE06, even with the Fermi level at the conduction edge."], "atoms": [{"line": "O 1s of atom 82", "is": "the most changed O within 4 Å", "neighbours_(and_how_many_O_each_metal_has)": "Ga at 1.83 Å (4 O), In at 2.08 Å (5 O), Zn at 2.29 Å (5 O)", "from_the_defect_Å": 3.76, "in_the_perfect_film": "Ga at 1.86 Å (4 O), In at 2.08 Å (5 O), In at 2.14 Å (5 O)", "moved_from_there_Å": 0.48, "initial-state_shift_in_r²SCAN_eV": -0.65, "of_which_the_change_from_the_perfect_film_eV": -0.72, "shift_with_the_hole_eV": {"r²SCAN": -0.83, "LAK": -0.82, "HSE06": -0.86}}, {"line": "In 3d of atom 14", "is": "the nearest metal to an H on metal", "neighbours": "O at 2.10, 2.14, 2.27 and 2.44 Å; H at 1.78 Å; nearest metal Ga at 3.27 Å", "from_the_defect_Å": 1.78, "in_the_perfect_film": "O at 2.10, 2.11, 2.11, 2.12 and 2.52 Å; nearest metal Ga at 3.20 Å", "moved_from_there_Å": 0.15, "initial-state_shift_in_r²SCAN_eV": 0.57, "of_which_the_change_from_the_perfect_film_eV": 0.59, "shift_with_the_hole_eV": {"r²SCAN": 0.35, "LAK": 0.36, "HSE06": 0.34}}, {"line": "In 3d of atom 22", "is": "a metal with a share of the trapped electrons", "neighbours": "O at 2.19 and 2.44 Å; nearest metal Zn at 3.35 Å", "from_the_defect_Å": 2.91, "in_the_perfect_film": "O at 2.04, 2.14, 2.14, 2.14 and 2.21 Å; nearest metal Zn at 2.99 Å", "moved_from_there_Å": 1.92, "s_electrons_gained_in_r²SCAN": 0.41, "initial-state_shift_in_r²SCAN_eV": 0.41, "of_which_the_change_from_the_perfect_film_eV": 0.67, "shift_with_the_hole_eV": {"r²SCAN": 0.12, "LAK": 0.21, "HSE06": 0.11}}], "other_atoms_within_4_Å": {"columns": "the atom (and its neighbours), its distance from the defect in Å, its initial-state shift in r²SCAN, and the change in that from the perfect film, in eV", "rows": ["O 161 (In2Zn) 2.41 0.04 0.56", "In 19 (4 O, was 5 O) 2.62 0.65 0.62", "O 98 (In4) 2.72 0.51 0.40", "O 132 (In2Zn2, was InZn2) 2.78 0.44 0.68", "Zn 62 (3 O) 2.95 0.98 0.41", "O 137 (In3) 2.98 0.09 0.16", "O 124 (InGaZn, was In2GaZn) 3.28 0.66 0.10", "In 7 (5 O) 3.47 0.15 0.23", "O 72 (In2Ga) 3.52 0.22 0.23", "O 121 (InGaZn) 3.59 -0.07 0.02", "O 101 (In2Ga) 3.60 0.07 0.17", "In 3 (5 O) 3.63 0.22 0.04", "O 123 (InGaZn) 3.76 0.44 0.10", "In 13 (5 O) 3.92 -0.04 0.30"]}, "initial-state_shifts_in_r²SCAN_of_the_cell's_95_O": {"mean_change_from_the_perfect_film_of_the_10_within_4_Å_eV": 0.17, "greatest_eV": {"here": 0.97, "at_the_same_sites_in_the_perfect_film": 1.22}, "number_over_+0.8_eV": {"here": 3, "at_the_same_sites_in_the_perfect_film": 2}}, "rough_addition_to_the_shifts_beside_the_defect_if_it_were_alone,_with_no_background_or_free_carriers,_as_a_point_charge_in_the_film's_calculated_static_permittivity_eV": -0.3, "mean_seconds_for_one_hole_on_16_vCPUs,_with_the_last_two_starting_from_r²SCAN's_orbitals": {"the start in PBEsol": 367, "r²SCAN": 623, "LAK": 635, "HSE06": 2798}, "run_times": ["r²SCAN ground state, with core levels and field gradients, in VASP, 2 runs (168 atoms): 685 to 963 s each on 16 vCPUs (AMD EPYC).", "single points with a core hole in r²SCAN, then LAK, then HSE06, in VASP, 3 runs (168 atoms): 4,103 to 4,980 s each on 16 vCPUs (AMD EPYC, Intel Xeon).", "LAK ground state, with core levels and field gradients, in VASP (168 atoms): 1,297 s on 16 vCPUs (Intel Xeon).", "HSE06 ground state, with core levels and field gradients, in VASP (168 atoms): 3,670 s on 16 vCPUs (AMD EPYC)."]}